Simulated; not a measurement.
{"formula": "Ag3In2(PO4)3", "space_group": "C2/c", "property": "lattice thermal conductivity", "of": {"temperature_K": 600}, "method": {"name": "the phonons' Boltzmann equation with three-phonon, four-phonon and isotope scattering, and wave-like tunnelling between branches, on forces from r²SCAN", "program": "The DFT code, phono3py 4.13 and FourPhonon 1.3, with our own scripts for the force constants", "known_error": "In our tests near 300 K, some in PBEsol, crystals that were too anharmonic for this method or had imaginary modes came out at 0.3 to 4 times the measured value."}, "notes": ["The crystal is taken as perfectly ordered, and any mixing of its elements on one kind of site, as in a solid solution, would usually lower the conductivity, and greatly if their masses differ widely.", "An element's sites are numbered in the order in which the structure lists them.", "Wavevectors q are in the reciprocal axes of the conventional cell.", "The remaining notes are on the crystal's structure and ground state.", "r²SCAN puts Cu's and Ag's filled d levels too high, so such a compound's gap is typically 0.8 to 1.5 eV too narrow, and can close."], "caution": "Some of these results are doubtful; see the notes after them.", "values": {"conductivity_W_per_m_K": null}, "structure": {"cell": {"a": 12.635, "b": 12.875, "c": 6.621, "beta": 113.61}, "sites": [["Ag", "4a", 0, 0, 0], ["Ag", "4e", 0, 0.2188, 0.25], ["Ag", "4e", 0, 0.4976, 0.25], ["In", "8f", 0.2276, 0.3439, 0.1533], ["P", "4e", 0, 0.7695, 0.25], ["P", "8f", 0.2401, 0.3986, 0.6371], ["O", "8f", 0.0522, 0.3009, 0.9555], ["O", "8f", 0.0904, 0.1583, 0.7203], ["O", "8f", 0.1386, 0.0727, 0.3344], ["O", "8f", 0.1684, 0.4984, 0.6298], ["O", "8f", 0.1758, 0.3383, 0.4205], ["O", "8f", 0.241, 0.329, 0.8307]], "relaxed_in": "r²SCAN", "starting_structure": "a calculated one from the Materials Project"}, "ground_state": {"method": "r²SCAN", "program": "dft", "energy_above_hull_meV_per_atom": 0, "magnetic_order": "none"}, "notes_on_the_results": {"notes": ["The conductivity isn't settled, since at 600 K the calculated widths of its phonons are on average 13.3% of their frequencies, and we trust this perturbation theory only up to 8%. Without four-phonon scattering, whose calculated rates are unsure once they are so high, the mean width would be 7.6%. The fitted force constants give no imaginary phonon.", "The solution itself came to 0.78 W/(m K), as a mean over directions. That and the figures below may be far off, and count as no values. In our tests, crystals that were too anharmonic mostly came out at 0.4 to 0.9 times their measured conductivities, but CuI at 4 times. The force constants were fitted to the forces in 70 randomly displaced supercells, with Born charges found by perturbation theory with r²SCAN.", "By direction, the solution came to 0.84 W/(m K) along a, 0.70 along b and 0.75 along c, and its principal values are 0.70, 0.73 and 0.91. The lowest lies along b.", "The heat capacity is 2.98 MJ/(m³ K). In displacements as large as classical thermal motion's, the cubic forces are 20% of the harmonic ones. The strongest bonds set that figure, which says little of a loosely held atom. Over all the modes, most of which carry little heat, the phonons' widths are on average 13.3% of their frequencies, and would be 7.6% without four-phonon scattering. Four-phonon collisions make 35% of the scattering of those that carry the heat.", "Half of the heat is carried by phonons below 93 cm⁻¹, and nine tenths below 931, in a spectrum that reaches 1148 and whose widest gap runs from 607 to 929. Half is carried by free paths of over 0.39 nm, in modes that hold 4.9% of the heat capacity. Half is carried by phonons that are faster than 1.3 km/s, and half by those that live longer than 0.39 ps. These medians follow whichever modes still carry the heat, so more scattering can raise them.", "By frequency, in steps of 200 cm⁻¹ from zero, the shares of the heat are 71, 13, 6, 0, 3 and 7%. By branch, counted from the lowest at each wavevector, the first 6 carry 9, 12, 7, 2, 4 and 1%, and the other 114 together 65%.", "These are the 8 modes with the largest shares of the heat on this mesh of 126 wavevectors, each with its number of equivalent wavevectors, its frequency, speed and lifetime, and their joint share: branch 2 at q = (0, 0, 1/7), ×2, 21 cm⁻¹, 2.6 km/s, 4.5 ps, 3.9%; branch 1 at q = (1/3, 0, −1/7), ×2, 22 cm⁻¹, 2.0 km/s, 5.4 ps, 3.2%; branch 2 at q = (1/3, 0, 0), ×2, 21 cm⁻¹, 2.1 km/s, 4.0 ps, 2.8%; branch 1 at q = (0, 1/3, 0), ×2, 18 cm⁻¹, 1.9 km/s, 4.4 ps, 2.4%; branch 2 at q = (0, 1/3, 1/7), ×4, 27 cm⁻¹, 1.9 km/s, 2.6 ps, 2.4%; branch 1 at q = (0, 0, 1/7), ×2, 20 cm⁻¹, 2.2 km/s, 3.5 ps, 2.1%; branch 5 at q = (0, 0, 1/7), ×2, 40 cm⁻¹, 3.8 km/s, 1.1 ps, 2.0%; branch 2 at q = (0, 1/3, 0), ×2, 21 cm⁻¹, 2.3 km/s, 2.5 ps, 2.0%. The modes nearest Γ also stand for the longer waves that the mesh misses, so their shares, and those of the lowest frequencies, depend on the mesh. The four-phonon rates are sampled at random, so the lifetime and share of a mode that is scattered mostly that way can be far off.", "It would be 15% higher without four-phonon scattering, the same with one isotope of each element, and the same by relaxation times. Tunnelling between modes gives 78% of it, or 0.61 W/(m K), which is left out of the shares of the heat above. Our own correction for the longest sound waves, which phono3py's mesh samples poorly, gives 2% of the conductivity. In grains of 100 nm, whose walls scatter every phonon, it is 0.78 W/(m K), or 100% as much. That includes 0.61 W/(m K) of tunnelling, which was calculated again with the walls' scattering added to the modes' widths. Of the heat in those grains, tunnelling aside, half is carried below 96 cm⁻¹ and nine tenths below 942, and the lowest three branches carry 27%. With tunnelling, the conductivity within such a grain is 0.84 W/(m K) along a, 0.70 along b and 0.74 along c. Tunnelling isn't calculated again for the mean values without four-phonon scattering and with one isotope of each element, but is held at 0.61 W/(m K).", "By the fitted force constants, the lowest optical mode at Γ is 26 cm⁻¹, moving the atoms mostly along b, with 99% of its kinetic energy on Ag (99% on Ag3); and the lowest mode of the waves that double the cell, at q = (1/2, 1/2, 0), is 25 cm⁻¹, moving the atoms mostly along b, with 99% of its kinetic energy on Ag (98% on Ag3). Under 40 cm⁻¹ the fit can be off by tens of cm⁻¹, and can hide a weak instability. A mode can be low because its atoms are heavy, so these shares needn't show which atom is held most loosely.", "At 600 K its phonons are strongly damped. Heat then also shifts their frequencies, which is left out, and can change the value by a third or more.", "A separate calculation of its harmonic spectrum, by frozen waves, found no imaginary mode at its own wavevectors."]}, "run_times": {"this_property": ["Drawing of randomly displaced supercells: 6 s on 4 vCPUs (Intel Xeon).", "r²SCAN single point, 74 runs: from 17 s (120 atoms, 4 k-points) to 3.0 min (200 atoms, 9 k-points) on 16 vCPUs (Intel Xeon), summing to 71 min.", "r²SCAN DFPT permittivity and Born charges with their ground state (40 atoms, 36 k-points, further k-points of its own for the field's response): 4.1 min on 16 vCPUs (Intel Xeon).", "phono3py and FourPhonon, phonon Boltzmann transport with three-phonon scattering and randomly sampled four-phonon processes, after a fit of force constants to given forces (40 atoms, 126 three-phonon q-points): 15 min on 16 vCPUs (AMD EPYC).", "Together these used 24 vCPU-hours."]}}